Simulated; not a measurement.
{"formula": "RuSi", "space_group": "Pm-3m", "property": "surface energy and work function", "of": {"face": "(1 0 0)", "termination": "half a plane of Si, with Ru at 1.46 Å beneath it as cut"}, "method": {"name": "r²SCAN on a slab", "program": "dft", "known_error": "In our r²SCAN tests, work functions were 0.2 eV too low on average and up to 0.7 (37 faces of 16 crystals), and five elements' mean surface energies within 21% of measurement; compounds' are untested."}, "notes": ["The surface stress is rough: in our test on one face of a metal, it went from 0.8 to 1.9 N/m with the mesh and the thickness.", "The cut leaves half of one plane on each side, and a face that ends in a whole plane can have very different values.", "The cut breaks 47.1 Ru–Si (2.52 Å) and 11.8 Ru–Ru (2.91 Å) bonds per nm², for the two new faces together.", "The slab is bare and stoichiometric. A learned potential (PET-OMat) chose its cut and starting positions, from which r²SCAN relaxed it. A reconstruction may have been missed, and no other thickness was tried.", "The remaining notes are on the crystal's structure and ground state.", "A real form can lie above another if it is made at high pressure or temperature. DFT can also misrank two forms, as r²SCAN puts rutile above anatase, and hcp Co above bcc."], "values": {"surface_energy_J_per_m2": 1.89, "work_function_eV": 4.67, "tensile_surface_stress_averaged_over_directions_N_per_m": 0.2, "outer_atoms_move_out_from_slab_middle_A": {"Si": -0.33}}, "structure": {"cell": {"a": 2.913}, "sites": [["Ru", "1a", 0, 0, 0], ["Si", "1b", 0.5, 0.5, 0.5]], "relaxed_in": "r²SCAN", "starting_structure": "a calculated one from the Materials Project", "slab": {"atoms": 20, "thickness_A": 14.6, "surface_cell": {"a": 4.12, "b": 4.12, "gamma": 90.0}}}, "ground_state": {"method": "r²SCAN", "program": "dft", "energy_above_hull_meV_per_atom": 10, "magnetic_order": "none"}, "notes_on_the_results": {"notes": ["The remaining notes are on the crystal's structure and ground state.", "The crystal lies 10 meV per atom above another structure of this formula, one from the Materials Project in space group P2_13."]}, "run_times": {"this_property": ["The learned potential PET-OMat, first guess at the structure, which DFT may not use (2 atoms): 9 s on 4 vCPUs (AMD EPYC).", "The learned potential PET-OMat, screening and relaxations of candidate slabs, 3 runs (at most 112 atoms): from 14 s (1 face) to 50 s (7 faces) on 16 vCPUs, summing to 87 s.", "r²SCAN relaxation in a fixed cell (16 atoms, 117 k-points, cell with vacuum, 4 steps): 27 s on 4 vCPUs (Intel Xeon 6975P-C).", "r²SCAN relaxation in a fixed cell, 4 runs (cell with vacuum): from 12 s (20 atoms, 81 k-points, 6 steps) to 43 s (36 atoms, 54 k-points, 6 steps) on 16 vCPUs (AMD EPYC), summing to 99 s.", "r²SCAN single point, 5 runs: from 11 s (4 atoms, 4,508 k-points) to 53 s (16 atoms, 266 k-points, cell with vacuum) on 4 vCPUs, summing to 2.2 min.", "r²SCAN single point, 4 runs (cell with vacuum): from 14 s (20 atoms, 196 k-points) to 63 s (36 atoms, 112 k-points) on 16 vCPUs (AMD EPYC), summing to 2.2 min.", "Together these used 97 vCPU-minutes.", "These runs were for 5 cuts of its faces together."]}}